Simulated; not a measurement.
{"formula": "RbLiTb2S4", "space_group": "Cmcm", "property": "effective masses", "method": {"name": "r²SCAN without spin–orbit coupling or phonons, as the bare bands' conductivity masses, averaged over each edge's carriers at 300 K", "program": "Our DFT code and BoltzTraP2 26.3.1", "known_error": "We have no test with 4f electrons in the core, and in our tests against HSE06 with spin–orbit coupling, r²SCAN's mean masses were 8% off for the electrons of 12 semiconductors and 13% off for the holes of nine, which were mostly too light."}, "notes": ["A carrier's mass is the harmonic mean over directions.", "The distance to the next band is the least at one k-point, among the states within 0.1 eV of the edge.", "Real 4f levels, which are left out, can lie within the gap, and then take the place of a band edge.", "Coordinates of k are in the reciprocal axes of the conventional cell.", "The remaining notes are on the crystal's structure and ground state.", "Tb is calculated as trivalent, with its 4f electrons held in the core, so their moment and levels are left out. Its PAW file is pslibrary's, regenerated with an added f projector that was set by agreement with VASP.", "The gap in r²SCAN is usually too narrow, but the 4f levels that are left out, above all Pr's and Tb's, can really lie inside a wide gap, and make the real one narrower still."], "caution": "Some of these results are doubtful; see the notes after them.", "structure": {"cell": {"a": 4.052, "b": 13.608, "c": 14.01}, "sites": [["Rb", "4c", 0, 0.1065, 0.25], ["Li", "4c", 0, 0.8295, 0.25], ["Tb", "8f", 0, 0.3659, 0.0606], ["S", "4a", 0, 0, 0], ["S", "4c", 0, 0.4185, 0.25], ["S", "8f", 0, 0.2604, 0.6059]], "relaxed_in": "r²SCAN", "starting_structure": "a calculated one from the Alexandria database"}, "values": {"electron_mass_mₑ": 0.57, "electron_masses_by_direction_mₑ": {"along a": 0.29, "along b": 0.79, "along c": 1.8}, "electron_density_of_states_mass_mₑ": 0.72, "effective_density_of_conduction_states_at_300_K_per_cm3": 1.5e+19, "conduction_bottom_at": "zone-boundary point k = (0, 1, 0)", "distance_to_the_next_conduction_band_eV": 0.01, "hole_mass_mₑ": 1.4, "hole_masses_by_direction_mₑ": {"along c": 0.73, "along a": 2.0, "along b": 4.0}, "hole_density_of_states_mass_mₑ": 3.8, "effective_density_of_valence_states_at_300_K_per_cm3": 1.9e+20, "valence_top_at": "near k = (0, 1, 0.39)", "distance_to_the_next_valence_band_eV": 0.0}, "ground_state": {"method": "r²SCAN", "program": "our DFT code", "energy_above_hull_meV_per_atom": 2, "magnetic_order_without_4f_moments": "none"}, "notes_on_the_results": {"notes": ["HSE06 puts the valence top at Γ, so the holes' masses may differ from these."]}, "run_times": {"this_property": ["Our DFT code, r²SCAN single point with band energies, 6 runs (16 atoms, 24 k-points): from 8 s (bands at 244 k-points) to 36 s (bands at 320 k-points) on 16 vCPUs, summing to 2.0 min.", "Our DFT code, r²SCAN single point with band energies (16 atoms, 24 k-points, bands at 1 k-point): 17 s on 4 vCPUs (Intel Xeon).", "BoltzTraP2, band interpolation and Boltzmann transport (16 atoms, 8 bands, 653 irreducible k-points): 20 s on 4 vCPUs (Intel Xeon).", "Together these used 35 vCPU-minutes."]}}